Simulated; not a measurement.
{"formula": "BaMg4Sn2", "space_group": "P4_2/mnm", "property": "surface energy and work function", "of": {"face": "(1 1 0)", "terminations": ["Ba2Sn2, with 2 Mg at 1.64 Å beneath it as cut", "2 Mg, with Mg2Sn at 1.12 Å beneath it as cut"]}, "method": {"name": "r²SCAN on a slab", "program": "dft", "known_error": "In our r²SCAN tests, work functions were 0.2 eV too low on average and up to 0.7 (37 faces of 16 crystals), and five elements' mean surface energies within 21% of measurement; compounds' are untested."}, "notes": ["The surface stress is rough: in our test on one face of a metal, it went from 0.8 to 1.9 N/m with the mesh and the thickness.", "The cut breaks 20.0 Ba–Mg (3.97 to 4.03 Å), 10.0 Mg–Sn (2.99 Å), 5.0 Ba–Sn (3.64 Å) and 3.3 Mg–Mg (3.29 Å) bonds per nm², for the two new faces together.", "The slab's two sides differ, so its energy and stress are their means, and any pair of numbers is in the order of the terminations.", "The slab is bare and stoichiometric. A learned potential (PET-OMat) chose its cut and starting positions, from which r²SCAN relaxed it, with its middle held. A reconstruction may have been missed, and no other thickness was tried.", "The values leave out spin–orbit coupling."], "values": {"mean_surface_energy_J_per_m2": 0.67, "work_function_eV": [2.71, 3.47], "mean_tensile_surface_stress_averaged_over_directions_N_per_m": 0.3, "outer_atoms_move_out_from_slab_middle_A": [{"Ba": {"least": -0.15, "greatest": 0.01}, "Sn": -0.21}, {"Mg": -0.23}]}, "structure": {"cell": {"a": 9.095, "c": 4.668}, "sites": [["Ba", "2a", 0, 0, 0], ["Mg", "8i", 0.158, 0.5866, 0], ["Sn", "4f", 0.2832, 0.2832, 0]], "relaxed_in": "r²SCAN", "starting_structure": "a calculated one from the Alexandria database", "slab": {"atoms": 28, "thickness_A": 12.9, "surface_cell": {"a": 4.67, "b": 12.86, "gamma": 90.0}}}, "ground_state": {"method": "r²SCAN", "program": "dft", "energy_above_hull_meV_per_atom": 19, "magnetic_order": "none"}, "notes_on_the_results": {"notes": ["Another cut of this face gives 0.7 J/m², as the mean of its two sides."]}, "run_times": {"this_property": ["The learned potential PET-OMat, first guess at the structure, which DFT may not use (14 atoms): 11 s on 4 vCPUs (AMD EPYC).", "The learned potential PET-OMat, screening and relaxations of candidate slabs, 5 runs: from 58 s (at most 112 atoms, 1 face) to 3.9 min (at most 112 atoms, 11 faces) on 16 vCPUs, summing to 9.8 min.", "r²SCAN relaxation in a fixed cell, 5 runs (cell with vacuum): from 87 s (28 atoms, 32 k-points, 6 steps) to 3.8 min (56 atoms, 12 k-points, 7 steps) on 16 vCPUs (Intel Xeon), summing to 12 min.", "r²SCAN single point, 10 runs: from 14 s (14 atoms, 576 k-points) to 2.4 min (56 atoms, 30 k-points, cell with vacuum) on 16 vCPUs, summing to 10 min.", "Together these used 8.5 vCPU-hours.", "These runs were for 5 cuts of its faces together."]}}